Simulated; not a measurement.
{"formula": "Ti2AlC", "space_group": "P6_3/mmc", "property": "lattice thermal conductivity", "of": {"temperature_K": 600}, "method": {"name": "the phonons' Boltzmann equation with three-phonon, four-phonon and isotope scattering but none by electrons, and wave-like tunnelling between branches, on forces from r²SCAN", "program": "The DFT code, phono3py 4.13 and FourPhonon 1.3, with our own scripts for the force constants", "known_error": "In our test on six metals, against the lattice's part in published calculations that have the electrons' scattering, three came within 15% and three were about 2 to 4 times too high, and four carbides and nitrides that we checked for their high values were 4 to 9 times too high."}, "notes": ["The crystal is taken as perfectly ordered, and any mixing of its elements on one kind of site, as in a solid solution, would usually lower the conductivity, and greatly if their masses differ widely.", "The conductivity is a mean over directions, for the perfect lattice as it is at 0 K, whether or not that survives to this temperature.", "The force constants were fitted to the forces in 78 randomly displaced supercells, without the long-range forces of Born charges, which need a gap.", "In r²SCAN the crystal has no gap, or one of under 0.1 eV. Heat that electrons carry, which is most of a good metal's, is left out, and so is their scattering of phonons. In our test, InAs, InSb and black phosphorus, whose calculated gaps are under 0.1 eV, came within 13% of their measured conductivities. Cu, TiC and θ-TaN came within 15% of the lattice's part in published calculations that have that scattering, but W was 4 times as high. Al was about 2 to 3.5 times as high as published even without it.", "The strongest bonds set the cubic forces' share, which says little of a loosely held atom.", "The carriers' medians are weighted by the heat that each mode carries, and that of the free path needn't be the product of the other two. These medians follow whichever modes still carry the heat, so more scattering can raise them.", "Branches are counted from the lowest at each wavevector.", "The phonons' mesh has 1,805 wavevectors, and a listed mode's share of the heat is that of all its equivalent wavevectors together. The modes nearest Γ also stand for the longer waves that the mesh misses, so their shares, and those of the lowest frequencies, depend on the mesh. The four-phonon rates are sampled at random, so the lifetime and share of a mode that is scattered mostly that way can be far off.", "Tunnelling between branches is in the conductivity, and is left out of the shares of the heat and of the medians. Tunnelling isn't calculated again for any figure in grains, with one isotope or without four-phonon scattering.", "The grains' walls are taken to scatter every phonon.", "The heat capacity and the diffusivity too are the vibrations' alone.", "The supercells' electrons are smeared by 0.2 eV, which weakens any anomaly that comes from the Fermi surface.", "Wavevectors q are in the reciprocal axes of the conventional cell."], "values": {"conductivity_W_per_m_K": 13, "conductivity_by_axis_W_per_m_K": {"a": 15, "b": 15, "c": 8.5}, "isotopically_pure_conductivity_W_per_m_K": 13, "conductivity_in_100_nm_grains_W_per_m_K": 9.6, "lattice_thermal_diffusivity_mm2_per_s": 4.6, "isochoric_heat_capacity_MJ_per_m3_K": 2.78, "heat_carriers": {"median_free_path_nm": 21, "median_speed_km_per_s": 3.6, "median_lifetime_ps": 5.6, "percent_of_heat_capacity_that_carries_half_the_heat": 3.4}, "frequency_below_which_heat_is_carried_cm-1": {"50%": 168, "90%": 262}, "percent_of_heat_by_frequency_cm-1": {"0 to 50": 9, "50 to 100": 18, "100 to 150": 18, "150 to 200": 16, "200 to 250": 25, "250 to 300": 10, "over 300": 4}, "percent_of_heat_by_branch": {"1": 11, "2": 13, "3": 14, "4": 7, "5": 11, "6": 9, "7 to 24": 36}, "modes_that_carry_the_most_heat": [{"branch": 3, "at": "q = (1/19, 0, 0)", "equivalent_wavevectors": 6, "frequency_cm-1": 58, "speed_km_per_s": 8.5, "lifetime_ps": 25, "percent_of_heat": 3.5}, {"branch": 3, "at": "q = (1/19, 0, 1/5)", "equivalent_wavevectors": 12, "frequency_cm-1": 69, "speed_km_per_s": 8.2, "lifetime_ps": 12, "percent_of_heat": 2.4}, {"branch": 1, "at": "q = (1/19, 0, 0)", "equivalent_wavevectors": 6, "frequency_cm-1": 35, "speed_km_per_s": 5.2, "lifetime_ps": 32, "percent_of_heat": 1.7}, {"branch": 2, "at": "q = (1/19, 0, 1/5)", "equivalent_wavevectors": 12, "frequency_cm-1": 44, "speed_km_per_s": 5.2, "lifetime_ps": 20, "percent_of_heat": 1.7}, {"branch": 1, "at": "q = (1/19, 0, 1/5)", "equivalent_wavevectors": 12, "frequency_cm-1": 44, "speed_km_per_s": 5.2, "lifetime_ps": 15, "percent_of_heat": 1.3}, {"branch": 2, "at": "q = (1/19, 0, 0)", "equivalent_wavevectors": 6, "frequency_cm-1": 35, "speed_km_per_s": 5.3, "lifetime_ps": 22, "percent_of_heat": 1.2}, {"branch": 3, "at": "q = (0, 0, 1/5)", "equivalent_wavevectors": 2, "frequency_cm-1": 41, "speed_km_per_s": 8.2, "lifetime_ps": 30, "percent_of_heat": 1.0}, {"branch": 2, "at": "q = (1/19, 0, 2/5)", "equivalent_wavevectors": 12, "frequency_cm-1": 63, "speed_km_per_s": 5.2, "lifetime_ps": 15, "percent_of_heat": 1.0}], "heat_capacity_weighted_anharmonic_linewidth_percent_of_frequency": 1.1, "cubic_forces_at_classical_thermal_displacements_percent_of_harmonic": 18, "four_phonon_percent_of_heat_carrying_phonons_scattering": 23, "tunnelling_percent_of_conductivity": 1}, "structure": {"cell": {"a": 3.055, "c": 13.717}, "sites": [["Ti", "4f", "1/3", "2/3", 0.5834], ["Al", "2c", "1/3", "2/3", 0.25], ["C", "2a", 0, 0, 0]], "relaxed_in": "r²SCAN", "starting_structure": "a calculated one from the Materials Project"}, "ground_state": {"method": "r²SCAN", "program": "dft", "energy_above_hull_meV_per_atom": 0, "magnetic_order": "none"}, "notes_on_the_results": {"notes": ["The conductivity would be 55% higher without four-phonon scattering, and 5% lower in the relaxation-time approximation. The rise without four-phonon scattering is more than those collisions' share suggests, partly since it rests on modes with little other scattering, which are sampled coarsely.", "Our own correction for the longest sound waves, which phono3py's mesh samples poorly, gives 6% of the conductivity.", "A separate calculation of its harmonic spectrum, by frozen waves, found no imaginary mode at its own wavevectors."]}, "run_times": {"this_property": ["Drawing of randomly displaced supercells: 1 s on 4 vCPUs (Intel Xeon).", "r²SCAN single point, 82 runs: from 7 s (24 atoms, 48 k-points) to 55 s (40 atoms, 32 k-points) on 16 vCPUs, summing to 23 min.", "phono3py and FourPhonon, phonon Boltzmann transport with three-phonon scattering and randomly sampled four-phonon processes, after a fit of force constants to given forces (8 atoms, 1,805 three-phonon q-points): 4.1 min on 16 vCPUs (AMD EPYC).", "Together these used 7.3 vCPU-hours."]}}